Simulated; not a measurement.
{"formula": "RhPt2", "space_group": "P-3m1", "property": "electric field gradients and quadrupole couplings", "method": {"name": "r²SCAN", "program": "dft", "known_error": "These runs use the DFT code's usual PAW data, as the ground state did."}, "notes": ["The gradients are for atoms at rest. Vzz is the tensor's principal value of largest size.", "Spin–orbit coupling is left out, which can move the gradients at and beside Pt. In our tests it moved some heavy elements' by next to nothing, and Bi's in Bi₂Se₃ by over half.", "We haven't compared a gradient at Pt with measurement, so the known error doesn't cover it.", "The gradients are those of the magnetic state, whose order, uneven filling of the orbitals or slight distortion can give a site a gradient or an asymmetry that the structure's symmetry forbids. Where it makes a site's atoms differ, the largest is given.", "The remaining notes are on the crystal's structure and ground state.", "The magnetic orders were compared without spin–orbit coupling, which is strong on Rh, and can change which is lowest.", "r²SCAN can give a metal moments that are too large, or that the real one lacks, and can choose the wrong order."], "caution": "Some of these results are doubtful; see the notes after them.", "structure": {"cell": {"a": 2.765, "c": 6.754}, "sites": [["Rh", "1a", 0, 0, 0], ["Pt", "2d", "1/3", "2/3", 0.327]], "relaxed_in": "r²SCAN", "starting_structure": "a calculated one from the Alexandria database"}, "values": {"sites": {"Rh": {"Vzz_1e21_V_per_m2": 2.34, "asymmetry": 0.0}, "Pt": {"Vzz_1e21_V_per_m2": 4.67, "asymmetry": 0.0, "Vzz_axis": "along c"}}}, "ground_state": {"method": "r²SCAN", "program": "dft", "energy_above_hull_meV_per_atom": 17, "magnetic_order": "antiferromagnetic"}, "notes_on_the_results": {"notes": ["At Pt, a coarser mesh of k-points changes the gradient by 7%.", "By Löwdin's projections in the DFT code, Pt's d orbitals hold 8.92 electrons, and dxy + dx²−y² − (dxz + dyz)/2 − dz² is +0.02, with z along the axis of Vzz. These counts move charge from anions to cations, so they compare only between sites with like neighbours, and to about 0.03 electron. A positive imbalance makes Vzz more positive, but uneven p orbitals, which aren't counted, often outweigh it.", "The gradient at Pt is what is left of large parts that cancel.", "At Rh, a coarser mesh of k-points may change the gradient by up to a quarter, or by 0.04 × 10²¹ V/m² where it is small.", "The remaining notes are on the crystal's structure and ground state.", "The crystal lies 17 meV per atom above another structure of this formula, one from Alexandria in space group Immm."]}, "run_times": {"this_property": ["r²SCAN single point with electric field gradients (6 atoms, 4,500 k-points, spin-polarised): 56 s on 16 vCPUs (Intel Xeon).", "r²SCAN single point with electric field gradients on a coarser k-mesh as a check (6 atoms, 2,304 k-points, spin-polarised): 55 s on 4 vCPUs (Intel Xeon).", "r²SCAN single point (6 atoms, 2,304 k-points, spin-polarised): 39 s on 16 vCPUs (Intel Xeon).", "Together these used 29 vCPU-minutes."]}}